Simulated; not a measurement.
{"formula": "SrTi(AsO4)2", "space_group": "C2/m", "property": "Seebeck coefficient against doping and temperature", "of": {"carriers": "electrons"}, "method": {"name": "Boltzmann equation at a constant relaxation time, on r²SCAN's bands with spin–orbit coupling", "program": "The DFT code and BoltzTraP2 26.3.1", "known_error": "In our only tests with gaps over 1 eV in r²SCAN, on three oxides and TiCoSb, whose gaps reach 2.2 eV, it fell short of all 14 measured coefficients, typically by a third."}, "notes": ["BoltzTraP2 interpolated the bands from 219 k-points that symmetry leaves distinct, and misses further points near the edges by about 1 meV.", "Each mass is that of one parabolic band with as many electrons and the same conductivity or Seebeck coefficient.", "While one sign of carrier conducts, the coefficient depends on how the relaxation time changes with energy, and not on its length. The second set of values has scattering in proportion to the density of states, which in doped crystals missed measurements by more, nearly always falling short, and sometimes had the wrong sign.", "The highest power factor is sought among the dopings of 10¹⁷ to 10²¹ per cm³ that give the coefficient the carriers' own sign, and leave the Fermi level within 0.5 eV of the gap.", "Doping only moves the Fermi level in the static crystal's bands, which is crude at 10²¹ per cm³. Phonon drag and polarons are left out, and whether the crystal can be so doped or so heated isn't calculated.", "The remaining notes are on the crystal's structure and ground state.", "The gap in r²SCAN is typically 20 to 30% too narrow, by our tests."], "caution": "Some of these results are doubtful; see the notes after them.", "structure": {"cell": {"a": 8.223, "b": 5.46, "c": 7.42, "beta": 93.28}, "sites": [["Sr", "2a", 0, 0, 0], ["Ti", "2c", 0, 0, 0.5], ["As", "4i", 0.3685, 0, 0.7166], ["O", "4i", 0.2293, 0, 0.5412], ["O", "4i", 0.3012, 0, 0.9222], ["O", "8j", 0.0136, 0.2463, 0.3058]], "relaxed_in": "r²SCAN", "starting_structure": "a calculated one, made by putting other elements into a structure from the Materials Project or the Crystallography Open Database and relaxing it with the learned potential PET-OMat"}, "values": {"net_doping_per_cm3": [1e+18, 1e+19, 1e+20, 1e+21], "seebeck_coefficient_microvolt_per_K": {"300 K": [-609, -411, -214, -46], "600 K": [-672, -474, -276, -94], "900 K": [-713, -515, -317, -130]}, "seebeck_coefficient_with_scattering_by_density_of_states_microvolt_per_K": {"300 K": [-596, -397, -201, -25], "600 K": [-649, -451, -252, -56], "900 K": [-681, -482, -284, -87]}, "seebeck_coefficient_by_axis_microvolt_per_K": {"best conducting": {"300 K": [-610, -412, -214, -50], "600 K": [-677, -478, -281, -104], "900 K": [-722, -524, -326, -142]}, "second": {"300 K": [-609, -410, -212, -37], "600 K": [-662, -464, -265, -69], "900 K": [-693, -494, -296, -97]}, "third": {"300 K": [-576, -378, -188, -76], "600 K": [-689, -492, -300, -165], "900 K": [-782, -584, -390, -222]}}, "conductivity_over_relaxation_time_1e18_per_ohm_m_s": {"300 K": [0.016, 0.16, 1.6, 13], "600 K": [0.015, 0.14, 1.4, 12], "900 K": [0.012, 0.12, 1.2, 10]}, "conductivity_over_relaxation_time_by_axis_1e18_per_ohm_m_s": {"best conducting": {"300 K": [0.033, 0.33, 3.2, 27], "600 K": [0.029, 0.29, 2.9, 25], "900 K": [0.026, 0.26, 2.6, 23]}, "second": {"300 K": [0.016, 0.16, 1.6, 13], "600 K": [0.014, 0.14, 1.4, 10], "900 K": [0.011, 0.11, 1.1, 8.3]}, "third": {"300 K": [8.1e-05, 0.0008, 0.0071, 0.05], "600 K": [6.4e-05, 0.00064, 0.0062, 0.063], "900 K": [6.7e-05, 0.00067, 0.0067, 0.073]}}, "fermi_level_above_the_conduction_band_bottom_eV": {"300 K": [-0.13, -0.07, 0.0, 0.14], "600 K": [-0.3, -0.18, -0.06, 0.12], "900 K": [-0.49, -0.32, -0.13, 0.09]}, "conductivity_mass_in_electron_masses": {"300 K": [1.7, 1.7, 1.7, 2.1], "600 K": [1.9, 1.9, 2.0, 2.4], "900 K": [2.3, 2.3, 2.3, 2.7]}, "seebeck_mass_in_electron_masses": {"300 K": [2.5, 2.4, 2.3, 1.5], "600 K": [2.0, 2.0, 1.9, 1.7], "900 K": [1.8, 1.8, 1.8, 1.7]}, "highest_power_factor_over_relaxation_time_1e10_W_per_m_K2_s": {"300 K": 7.7, "600 K": 14, "900 K": 19}, "doping_at_that_power_factor_per_cm3": {"300 K": 2e+20, "600 K": 3e+20, "900 K": 5e+20}, "seebeck_coefficient_at_that_power_factor_microvolt_per_K": {"300 K": -171, "600 K": -173, "900 K": -177}, "gap_of_these_bands_eV": 2.84}, "ground_state": {"method": "r²SCAN", "program": "dft", "energy_above_hull_meV_per_atom": 14, "magnetic_order": "none"}, "notes_on_the_results": {"notes": ["The bands have a gap of 2.84 eV, against a gap of 2.84 eV without spin–orbit coupling.", "Within 0.3 eV of their bottom, the conduction bands have minima at the zone-boundary point k = (1, 0, −0.5) (one valley). Here k is in the reciprocal axes of the conventional cell. Valleys with a barrier of under 15 meV between them count as one.", "The values without an axis are for grains of all orientations side by side. In so low a symmetry the axes are the conductivity's principal ones, which are found anew at each doping and temperature. It can conduct under 5% as well along the third as it does at best, so the coefficient there is of little use."]}, "run_times": {"this_property": ["r²SCAN+SOC single point with band energies, 2 runs (12 atoms, 63 k-points): 24 s (bands at 72 k-points) and 42 s (bands at 179 k-points) on 16 vCPUs (Intel Xeon).", "BoltzTraP2, band interpolation and Boltzmann transport (12 atoms, 11 bands, 219 irreducible k-points): 6 s on 4 vCPUs (Intel Xeon).", "BoltzTraP2, band interpolation and search for valleys (12 atoms, 11 bands, 219 irreducible k-points): 2 s on 4 vCPUs (Intel Xeon).", "Together these used 18 vCPU-minutes."]}}